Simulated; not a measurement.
{"formula": "NiGaBO4", "space_group": "Cmcm", "property": "magnetic ground state among collinear orders", "method": {"name": "r²SCAN+U (U = 2.4 eV on Ni)", "program": "dft", "known_error": "On oxides and halides with a U in our tests, it told rightly whether a magnet has a net moment or is an antiferromagnet in 158 of 184, missed measured ordered moments by 0.3 μB on average, and gave an order to 10 of 11 that really have none. Its competing phases and elements may have used any of our builds. Put on one zero, their energies agreed within 0.13 meV per atom in nine of ten, but about one magnetic run in fifty ended in another state."}, "notes": ["The moments are spins alone, and a site's is that within a sphere whose radius is about 0.4 of its atom's shortest bond.", "A label such as O2 counts that element's sites, in the structure's order.", "In our tests on oxides of divalent Mn or Ni, the gap in r²SCAN with a U was mostly too narrow, by up to 1.8 eV."], "caution": "Some of these results are doubtful; see the notes after them.", "structure": {"cell": {"a": 5.4, "b": 8.215, "c": 5.637}, "sites": [["Ni", "4a", 0, 0, 0], ["Ga", "4c", 0, 0.3483, 0.25], ["B", "4c", 0, 0.6498, 0.25], ["O", "8f", 0, 0.2486, 0.5403], ["O", "8g", 0.219, 0.529, 0.25]], "relaxed_in": "r²SCAN+U (U = 2.4 eV on Ni)", "starting_structure": "a calculated one from the Alexandria database"}, "values": {"magnetic_order": "antiferromagnetic", "kind_of_order_is_decided_in_this_method": true, "net_moment_μB_per_formula_unit": 0.0, "site_moments_μB": {"Ni": [1.71, -1.71], "O2": [0.06, -0.06]}, "list_of_orders": [{"order": "the ground state's order (spins opposed in none of the Ni–Ni pairs at 2.82 Å and half at 4.92 Å)", "energy_meV_per_magnetic_atom": -6.9}, {"order": "spins opposed in half of the Ni–Ni pairs at 2.82 Å and half at 4.92 Å", "energy_meV_per_magnetic_atom": -5.4}, {"order": "spins opposed in none of the Ni–Ni pairs at 2.82 Å and all at 4.92 Å", "energy_meV_per_magnetic_atom": -5.1}, {"order": "spins opposed in all of the Ni–Ni pairs at 2.82 Å and half at 4.92 Å", "energy_meV_per_magnetic_atom": -3.3}, {"order": "parallel spins", "energy_meV_per_magnetic_atom": 0}]}, "ground_state": {"method": "r²SCAN+U", "program": "dft", "energy_above_hull_meV_per_atom": 93}, "notes_on_the_results": {"notes": ["By their coarse meshes of k-points, the list's energies can be several meV off.", "Spins are parallel out to 2.82 Å, and opposed in half of the Ni–Ni pairs at 4.92 Å and in all at 5.40 Å. The spins form alternating (110) layers, 4.5 Å apart.", "This is the lowest state found from ten collinear starts. The list's distances and energies, per Ni, are from rougher runs with fewer k-points, on the structure relaxed from parallel spins. With the full k-points, and relaxed only where that promised a gain, this state lies 6.8 meV per Ni below parallel spins. Relaxing this order promised next to no gain, so its structure is the one to which the parallel start relaxed. The list leaves out further states, from −1.6 up."]}}